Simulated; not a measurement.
{"formula": "K2PbCr2O8", "space_group": "R-3m", "property": "relaxed structure and formation energy", "method": {"name": "r²SCAN", "program": "dft", "known_error": "On oxides and halides in our tests, it missed measured formation enthalpies by 0.07 eV per atom and volumes by 1% on average. Its competing phases and elements may have used any of our builds. Put on one zero, their energies agreed within 0.13 meV per atom in nine of ten, but about one magnetic run in fifty ended in another state."}, "notes": ["The values with spin–orbit coupling rest on a further run, with no atom moved. All the others leave it out. In our tests on four compounds of Pb, formation energies lay 0.12 eV per atom below measured enthalpies on average without the coupling, and 0.03 below with it.", "The hull is built from a list of measured and predicted phases of these elements, in the same method. Most of those were relaxed by a learned potential and then loosely by DFT, which in a few left the potential's cell as it was.", "In our tests the cohesive energies of 22 transition metals missed by 0.4 eV per atom on average, and a compound carries its elements' errors in proportion.", "Without spin–orbit coupling, which lowers free atoms of Tl, Pb, Bi and Po, the cohesive energy is too high.", "A label such as O1 counts that element's sites, in the structure's order.", "The formation energy is relative to bcc K, fcc Pb, antiferromagnetic bcc Cr and O₂ molecules.", "Our list of phases has no other structure of this formula, so none was compared.", "In a chromate or an alkali metal's vanadate, the gap in r²SCAN can be too wide, as four were by 15 to 23% in our tests.", "With spin–orbit coupling a gap in r²SCAN is usually too narrow, so it needn't be nearer the real one than the gap without."], "caution": "Some of these results are doubtful; see the notes after them.", "structure": {"cell": {"a": 5.693, "c": 20.885}, "sites": [["K", "6c", 0, 0, 0.1983], ["Pb", "3a", 0, 0, 0], ["Cr", "6c", 0, 0, 0.4006], ["O", "6c", 0, 0, 0.3231], ["O", "18h", 0.1584, 0.8416, 0.5739]], "relaxed_in": "r²SCAN", "before_relaxation": {"source": "a calculated one from the Materials Cloud three-dimensional crystals database, as copied in the data set Massive Atomic Diversity", "space_group": "R-3m", "cell": {"a": 5.675, "c": 20.728}, "sites": [["K", "6c", 0, 0, 0.198], ["Pb", "3a", 0, 0, 0], ["Cr", "6c", 0, 0, 0.4002], ["O", "6c", 0, 0, 0.3221], ["O", "18h", 0.1593, 0.8407, 0.5741]]}}, "values": {"formation_energy_eV_per_atom": -1.987, "energy_above_hull_meV_per_atom": 0, "cohesive_energy_eV_per_atom": 4.62, "band_gap_eV": 2.65, "gap_is_direct": false, "least_direct_gap_eV": 2.78, "density_g_per_cm3": 4.4, "volume_Å3_per_atom": 15.03, "magnetic_order": "none", "formation_energy_with_spin_orbit_eV_per_atom": -1.958, "band_gap_with_spin_orbit_eV": 2.48, "least_direct_gap_with_spin_orbit_eV": 2.59, "dimensions_of_bonding": 3, "is_polar": false, "nearest_neighbours_Å": {"Cr–O": 1.62, "Pb–O": 2.59, "K–O": 2.61}, "neighbours": {"K": "10 O (1 at 2.61, 3 at 2.80 and 6 at 2.98 Å)", "Pb": "6 O at 2.59 Å", "Cr": "4 O (1 at 1.62 and 3 at 1.65 Å) [CrO₄ tetrahedron]", "O1": "1 Cr at 1.62 Å and 1 K at 2.61 Å", "O2": "1 Cr at 1.65 Å, 1 Pb at 2.59 Å and 3 K (1 at 2.80 and 2 at 2.98 Å)"}, "shortest_distances_of_other_pairs_Å": {"K–K": 3.54, "Pb–Cr": 3.57, "K–Cr": 3.58}, "lowest_mixture_of_other_formulas": [{"formula": "K2CrO4", "space_group": "Pnma", "share_of_atoms": 0.538, "formation_energy_eV_per_atom": -2.149, "structure_is_from": "the Materials Project"}, {"formula": "PbCrO4", "space_group": "P2_1/c", "share_of_atoms": 0.462, "formation_energy_eV_per_atom": -1.765, "structure_is_from": "the Materials Project"}], "energy_above_that_mixture_meV_per_atom": -15}, "notes_on_the_results": {"notes": ["A learned potential took the relaxation's first steps, and DFT finished it. Its relaxation looked for no distortion of lower symmetry, except any that an order of spins or orbitals brings. A separate calculation of its harmonic phonons, in the same method, gave an imaginary mode. That may mean that the crystal would distort at 0 K. These values are for the structure as given.", "Through its 6 O, Pb shares corners with 6 Cr. Through its 4 O, Cr shares corners with 3 Pb. That count leaves out K.", "The relaxed crystal is itself among the listed phases, one from our own calculations.", "No moments survive from a start with parallel spins.", "The band gap is indirect, from a point near k = (0.29, 0.29, 1.5) to Γ. The least direct gap lies at the zone-boundary point k = (0, 0, 1.5). Here k is in the reciprocal axes of the conventional cell."]}, "run_times": {"relaxation_and_ground_state": ["r²SCAN single point, 2 runs (13 atoms): 8 s (36 k-points) and 10 s (4×4×4 k-mesh, spin-polarised) on 4 vCPUs (AMD EPYC).", "r²SCAN relaxation (13 atoms, 4×4×4 k-mesh, 7 steps): 15 s on 4 vCPUs (AMD EPYC).", "r²SCAN relaxation (13 atoms, 196 k-points, 2 steps): 6 s on 16 vCPUs (AMD EPYC).", "r²SCAN single point with band energies, 2 runs (13 atoms, 4×4×4 k-mesh): 11 s (bands at 26 k-points) and 13 s (bands at 51 k-points) on 4 vCPUs (AMD EPYC).", "r²SCAN+SOC single point with band energies, 2 runs (13 atoms, 36 k-points): 7 s (bands at 11 k-points) and 11 s (with a search for the band edges over many further k-points) on 16 vCPUs (AMD EPYC).", "Together these used 10 vCPU-minutes."]}}